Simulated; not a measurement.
{"formula": "Nb4GaC2", "space_group": "Cmcm", "property": "Bader charges", "method": {"name": "r²SCAN, with Bader's analysis of the density", "program": "our DFT code", "known_error": "In our tests on over 100 crystals, our DFT code's and VASP's mean charges of an element differed by 0.01 e in the median, and by about 0.3 e at most, in perchlorates, where our DFT code's match a calculation with all the electrons."}, "notes": ["Sites are numbered by element in the order of the structure's list, and are given only where an element's atoms differ by 0.05 e or more.", "A Bader charge is not an oxidation state: in a salt it's usually smaller, and in an alloy it also counts how the atoms share the space.", "Our own script averages the atoms' charges, and gives any maximum of the density on a bond between two like atoms of a non-metal or metalloid to those atoms.", "Electrons between the atoms, as in an electride, count as an atom's unless the density has a maximum there."], "values": {"mean_charges_e": {"Nb": 1.22, "Ga": -1.1, "C": -1.89}, "charges_of_unlike_sites_e": {"Nb1": 1.44, "Nb2": 0.97, "Nb3": 1.24}, "mean_basin_volumes_Å3": {"Nb": 13.8, "Ga": 18.5, "C": 11.9}}, "structure": {"cell": {"a": 3.301, "b": 10.566, "c": 11.196}, "sites": [["Nb", "4a", 0, 0, 0], ["Nb", "4c", 0, 0.4182, 0.25], ["Nb", "8f", 0, 0.2628, 0.6077], ["Ga", "4c", 0, 0.1067, 0.25], ["C", "8f", 0, 0.3638, 0.0615]], "relaxed_in": "r²SCAN", "starting_structure": "a calculated one from the Alexandria database"}, "ground_state": {"method": "r²SCAN", "program": "our DFT code", "energy_above_hull_meV_per_atom": 26, "magnetic_order": "none"}, "run_times": {"this_property": ["Our DFT code, r²SCAN single point with Bader charges (14 atoms, 450 k-points): 12 s on 16 vCPUs (AMD EPYC)."]}}